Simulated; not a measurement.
{"material": "amorphous SiO₂/largely crystalline HfO₂ with an oxide layer of 75% Gd and 25% Ge", "family": "dipole layers between amorphous silica and largely crystalline hafnia", "design": {"dopant": "Ge", "codopant": "Gd", "share": 75}, "added_cations_1e14_per_cm2": {"Gd": 5.44, "Ge": 1.81}, "method": "Learned potentials made this structure. NEP89 quenched the two films, and PET-MAD relaxed them, and then, with every mass set to 25 u, melted the middle of the stack at 5000 K, held it at 3200 K for 4.5 ps, cooled it to 1400 K in 9 ps and then to 100 K, and relaxed it. r²SCAN in VASP at 420 eV (PAW, Γ point, dipole correction) then relaxed it for up to 12 steps, towards 0.12 eV/Å. Atoms tagged 0 stayed where the potentials put them, and those tagged 2 moved as one body. A threshold shift is the vacuum step of a blank, which is the same stack with a layer of HfO₂, less this stack's. The learned potential is poor for open 4f shells, so it melted Y in place of Gd, and only the DFT relaxation tells the two apart. There Gd is trivalent, with its 4f electrons held in the core, so their levels are left out of the gap. Our DFT code has no PAW file of Eu, Gd or Yb with 4f in the core, so VASP calculated these cells. The undoped ones are our DFT code's.", "check_against_measurements": "This method missed its check: for six elements, differences between mean shifts were 0.32 V off, where 0.25 was allowed and predicting no change gives 0.44. That supports a large change's direction, and not its size. The other quantities are unchecked. Measured with Gd alone, in other stacks: about −0.35 V from a cap of unknown dose, though +0.11 V without the gate's silicon overlayer (Caraveo-Frescas et al., Applied Physics Letters, 2012). No measured shift was compared for Ge.", "limits": "There is no silicon channel, gate metal or fixed charge, and the layer was put at the interface by hand. The potentials have no explicit long-range electrostatics. PET-MAD's energies favour large dipoles more than r²SCAN's do, so it probably exaggerates differences between layers. The slab's free faces can set its gap. The melt's height is fixed by an assumed volume for each oxide, which the added thickness mostly repeats.", "note": "This is one small glass. Its step scatters from glass to glass by 0.6 to 1.2 V, depending on the layer, so only the mean of many is a prediction. A state's shares are of its weight inside VASP's PAW spheres, and another division would give other shares.", "zero_of_the_shifts": "The blank only adds HfO₂ to HfO₂, which should shift nothing, yet its vacuum step lies 0.26 ± 0.05 V from that of the stack with no layer, for an unknown cause. So the zero of these shifts is unsure by about that much, and those from the blank were mostly more negative than the measured ones.", "threshold_shift_of_all_cells_V": {"mean": -0.382, "standard_error": 0.074, "cells": 127, "mean_from_the_stack_with_no_layer": -0.122}, "r2SCAN": {"vacuum_step_hafnia_less_silica_eV": -1.631, "slab_gap_eV": 3.902, "highest_filled_state_shares": {"O": 0.93, "Si": 0.0, "Hf": 0.03, "Gd": 0.01, "Ge": 0.02}, "lowest_empty_state_shares": {"O": 0.14, "Si": 0.0, "Hf": 0.86, "Gd": 0.0, "Ge": 0.0}, "threshold_shift_V": 0.005, "largest_force_left_eV_per_angstrom": 0.246, "dopants": {"Gd": {"effective_coordination_number": 5.75, "oxygen_bond_angstrom": 2.319, "share_of_its_oxygens_on_Si": 0.36, "share_of_its_oxygens_on_Hf": 0.5}, "Ge": {"effective_coordination_number": 4.34, "oxygen_bond_angstrom": 1.794, "share_of_its_oxygens_on_Si": 0.0, "share_of_its_oxygens_on_Hf": 0.62}}, "Si_O_Si_bridges": 44, "oxygens_on_one_Si": 8, "O_O_bonds": 0}, "structure_from_the_learned_potentials": {"cell_angstrom": [10.5, 10.5, 30.0], "elements": "O Si O O O O O O O O O O O Si Si Si O O Si Si O O O O Si Si O Si Si O Si O Si O O O O Si O Si Si O O O Si O O O O O Si O O O O O O O Si O Si O Si O O Si Si Si Si O O O O Hf O O O Hf O O O Hf O O Hf O O Hf Hf O O Hf O O O O Hf O O O O Hf Hf O Hf O Hf Hf O Hf O O O Hf O O Hf O O Hf O O O Hf Hf O Hf O O O O Hf Hf O O Hf O O O O O Hf O O Gd O Gd O Ge Gd O O Gd O O O O O O Gd Ge O O Gd O", "tags": "100110001110111100110010000011100110110001111101011010011110000111001100121121222111221122211111122121222221211212221121221121112212211221112221111111111111111111111", "positions_angstrom": [[8.975, 0.218, 11.979], [8.002, 7.991, 6.385], [7.133, 3.147, 7.756], [8.023, 6.489, 9.759], [1.076, 6.813, 10.735], [8.863, 3.274, 5.848], [6.727, 7.056, 5.998], [1.797, 2.548, 8.835], [0.198, 3.62, 13.412], [3.674, 8.765, 10.897], [4.967, 7.309, 12.767], [3.029, 1.208, 6.921], [4.073, 1.581, 11.065], [8.535, 0.08, 13.575], [0.799, 3.308, 11.978], [3.591, 7.507, 11.905], [7.755, 9.486, 5.723], [6.931, 1.698, 5.499], [5.877, 5.881, 12.503], [5.27, 3.002, 13.465], [6.109, 5.636, 8.131], [7.339, 0.576, 7.859], [1.771, 4.36, 11.126], [2.779, 5.827, 8.736], [5.842, 5.8, 6.544], [6.678, 1.872, 8.626], [9.803, 2.257, 8.304], [6.895, 0.259, 6.3], [4.848, 9.164, 9.847], [0.669, 9.251, 11.909], [0.791, 7.586, 12.146], [10.271, 7.116, 8.516], [10.006, 3.238, 6.985], [3.737, 2.494, 13.544], [7.235, 9.582, 13.788], [5.298, 10.439, 6.303], [6.071, 5.616, 10.921], [5.688, 1.294, 11.112], [10.113, 4.796, 7.431], [2.876, 5.554, 7.137], [8.895, 7.682, 9.174], [6.801, 2.071, 10.204], [10.296, 2.899, 10.751], [9.769, 9.664, 14.263], [10.014, 10.0, 10.988], [1.636, 1.867, 12.113], [8.03, 8.326, 7.969], [3.542, 6.146, 11.081], [1.516, 6.285, 6.552], [8.509, 1.545, 14.178], [3.16, 1.477, 12.42], [4.183, 9.732, 8.468], [5.806, 10.229, 10.652], [0.881, 2.665, 6.336], [4.234, 6.1, 6.413], [9.23, 8.794, 10.266], [6.08, 3.182, 14.803], [5.698, 7.83, 9.535], [2.206, 5.69, 10.305], [3.01, 3.944, 6.943], [10.464, 6.344, 7.092], [6.355, 4.455, 5.728], [4.367, 0.51, 7.506], [10.114, 7.099, 13.069], [0.261, 0.46, 9.922], [6.421, 6.375, 9.548], [2.219, 2.569, 7.255], [7.271, 3.165, 6.143], [0.347, 2.036, 9.503], [6.063, 1.846, 12.589], [9.401, 7.14, 6.086], [5.075, 1.674, 8.409], [2.293, 7.646, 12.884], [9.283, 10.049, 24.073], [3.844, 9.914, 20.739], [0.723, 2.085, 20.843], [5.783, 8.586, 22.68], [9.291, 6.24, 20.358], [2.283, 0.808, 22.493], [2.284, 3.334, 22.682], [7.534, 0.842, 24.449], [0.578, 8.645, 18.939], [2.39, 9.836, 18.648], [2.229, 7.352, 18.9], [7.532, 7.467, 22.97], [4.032, 6.093, 24.441], [7.938, 5.224, 19.214], [4.319, 3.244, 18.928], [2.284, 10.051, 24.075], [4.035, 8.901, 24.501], [9.281, 0.803, 22.49], [5.692, 0.56, 20.353], [8.932, 9.788, 19.17], [8.467, 0.979, 16.754], [5.158, 3.835, 17.237], [7.58, 7.201, 20.903], [9.03, 5.199, 17.478], [4.034, 0.843, 24.445], [2.284, 8.584, 22.682], [5.08, 4.548, 12.961], [5.784, 6.06, 22.488], [2.117, 6.004, 20.353], [4.033, 2.218, 22.974], [9.283, 3.329, 22.685], [5.784, 4.802, 24.07], [7.53, 3.653, 24.5], [4.032, 7.469, 22.971], [0.818, 3.265, 18.969], [7.532, 8.901, 24.496], [4.002, 8.573, 19.246], [4.024, 1.979, 20.79], [0.535, 3.65, 24.5], [8.005, 3.772, 16.497], [5.784, 10.052, 24.073], [9.285, 8.58, 22.682], [0.531, 6.091, 24.45], [9.407, 0.9, 20.314], [5.415, 4.311, 20.128], [9.287, 6.052, 22.489], [2.314, 0.692, 20.33], [2.278, 6.057, 22.491], [4.034, 3.652, 24.499], [7.496, 1.492, 20.771], [1.354, 10.078, 14.152], [0.533, 7.464, 22.975], [4.093, 6.986, 20.707], [6.012, 6.114, 20.2], [2.668, 4.444, 19.273], [0.534, 8.9, 24.501], [7.533, 6.094, 24.441], [10.474, 9.336, 17.132], [2.283, 4.801, 24.073], [7.532, 2.216, 22.975], [0.518, 7.356, 20.852], [5.33, 1.45, 18.549], [0.534, 2.215, 22.974], [5.783, 3.335, 22.679], [0.586, 10.064, 20.42], [0.2, 4.096, 17.197], [7.574, 8.867, 16.812], [5.786, 0.809, 22.492], [9.284, 4.8, 24.073], [0.531, 0.84, 24.445], [1.251, 1.144, 15.295], [6.344, 5.16, 15.699], [2.403, 1.961, 18.563], [9.944, 2.615, 15.291], [4.529, 9.123, 17.325], [6.003, 8.168, 17.167], [4.888, 9.386, 14.461], [5.594, 6.92, 18.365], [8.286, 6.317, 16.07], [6.484, 1.955, 16.596], [0.307, 4.836, 20.177], [9.844, 6.961, 18.552], [5.93, 9.297, 19.532], [2.651, 9.289, 15.324], [3.15, 10.492, 13.077], [4.94, 0.627, 15.638], [3.051, 0.417, 16.778], [8.852, 9.953, 17.406], [9.684, 2.164, 18.856], [5.723, 7.468, 15.565], [8.438, 7.669, 14.375], [7.097, 6.07, 13.517]]}, "structure_after_r2SCAN": {"cell_angstrom": [10.5, 10.5, 30.0], "elements": "O Si O O O O O O O O O O O Si Si Si O O Si Si O O O O Si Si O Si Si O Si O Si O O O O Si O Si Si O O O Si O O O O O Si O O O O O O O Si O Si O Si O O Si Si Si Si O O O O Hf O O O Hf O O O Hf O O Hf O O Hf Hf O O Hf O O O O Hf O O O O Hf Hf O Hf O Hf Hf O Hf O O O Hf O O Hf O O Hf O O O Hf Hf O Hf O O O O Hf Hf O O Hf O O O O O Hf O O Gd O Gd O Ge Gd O O Gd O O O O O O Gd Ge O O Gd O", "tags": "100110001110111100110010000011100110110001111101011010011110000111001100121121222111221122211111122121222221211212221121221121112212211221112221111111111111111111111", "positions_angstrom": [[9.226, 0.206, 12.052], [8.002, 7.991, 6.385], [7.133, 3.147, 7.756], [8.059, 6.464, 9.744], [1.25, 6.848, 10.653], [8.863, 3.274, 5.848], [6.727, 7.056, 5.998], [1.797, 2.548, 8.835], [0.447, 3.6, 13.451], [3.86, 8.719, 10.962], [5.114, 7.176, 12.886], [3.029, 1.208, 6.921], [4.282, 1.597, 11.163], [8.947, -0.016, 13.655], [0.969, 3.297, 11.979], [3.777, 7.464, 11.968], [7.755, 9.486, 5.723], [6.931, 1.698, 5.499], [6.077, 5.763, 12.55], [5.595, 2.886, 13.533], [6.109, 5.636, 8.131], [7.339, 0.576, 7.859], [1.864, 4.371, 11.103], [2.779, 5.827, 8.736], [5.842, 5.8, 6.544], [6.678, 1.872, 8.626], [9.803, 2.257, 8.304], [6.895, 0.259, 6.3], [4.926, 9.159, 9.822], [0.832, 9.202, 11.773], [0.975, 7.59, 12.054], [10.271, 7.116, 8.516], [10.006, 3.238, 6.985], [4.064, 2.337, 13.712], [7.685, 9.46, 13.882], [5.298, 10.439, 6.303], [6.144, 5.64, 10.941], [5.872, 1.24, 11.156], [10.113, 4.796, 7.431], [2.876, 5.554, 7.137], [8.895, 7.682, 9.174], [6.892, 2.064, 10.191], [10.409, 2.854, 10.808], [10.248, 9.618, 14.285], [10.136, 9.963, 10.954], [1.892, 1.942, 12.143], [8.03, 8.326, 7.969], [3.658, 6.12, 11.118], [1.516, 6.285, 6.552], [8.833, 1.406, 14.366], [3.367, 1.459, 12.512], [4.183, 9.732, 8.468], [5.933, 10.207, 10.586], [0.881, 2.665, 6.336], [4.234, 6.1, 6.413], [9.241, 8.806, 10.264], [6.534, 3.151, 14.781], [5.754, 7.824, 9.467], [2.332, 5.686, 10.305], [3.01, 3.944, 6.943], [10.464, 6.344, 7.092], [6.355, 4.455, 5.728], [4.367, 0.51, 7.506], [10.357, 6.987, 12.959], [0.311, 0.446, 9.869], [6.454, 6.363, 9.543], [2.219, 2.569, 7.255], [7.271, 3.165, 6.143], [0.363, 2.029, 9.499], [6.341, 1.707, 12.635], [9.401, 7.14, 6.086], [5.075, 1.674, 8.409], [2.438, 7.674, 12.905], [10.458, 9.746, 23.987], [5.048, 9.64, 20.554], [1.869, 1.812, 20.786], [6.958, 8.282, 22.593], [10.418, 5.955, 20.288], [3.458, 0.505, 22.407], [3.459, 3.031, 22.595], [8.709, 0.539, 24.362], [1.623, 8.393, 18.868], [3.398, 9.573, 18.609], [3.296, 7.084, 18.818], [8.707, 7.164, 22.883], [5.207, 5.79, 24.354], [9.016, 4.968, 19.185], [5.402, 2.958, 18.956], [3.459, 9.748, 23.988], [5.209, 8.598, 24.414], [10.456, 0.5, 22.404], [6.852, 0.263, 20.211], [10.084, 9.492, 19.099], [9.399, 0.814, 16.803], [6.102, 3.601, 17.275], [8.725, 6.941, 20.831], [9.984, 4.987, 17.4], [5.209, 0.54, 24.358], [3.459, 8.28, 22.596], [5.328, 4.381, 12.926], [6.959, 5.756, 22.402], [3.243, 5.744, 20.288], [5.208, 1.915, 22.888], [10.458, 3.026, 22.598], [6.958, 4.499, 23.984], [8.705, 3.35, 24.413], [5.207, 7.166, 22.885], [1.906, 3.033, 18.914], [8.707, 8.598, 24.41], [4.982, 8.292, 19.088], [5.187, 1.662, 20.742], [1.71, 3.347, 24.413], [8.887, 3.564, 16.463], [6.959, 9.749, 23.987], [10.46, 8.277, 22.595], [1.706, 5.788, 24.363], [10.571, 0.586, 20.254], [6.489, 4.08, 20.109], [10.462, 5.749, 22.402], [3.437, 0.413, 20.279], [3.453, 5.754, 22.404], [5.209, 3.349, 24.413], [8.657, 1.162, 20.676], [1.882, 9.742, 14.26], [1.708, 7.16, 22.888], [5.201, 6.758, 20.627], [7.126, 5.857, 20.142], [3.755, 4.182, 19.234], [1.709, 8.597, 24.415], [8.708, 5.791, 24.354], [11.565, 9.161, 17.035], [3.458, 4.498, 23.986], [8.707, 1.912, 22.888], [1.643, 7.078, 20.769], [6.507, 1.242, 18.537], [1.709, 1.912, 22.887], [6.958, 3.032, 22.593], [1.711, 9.767, 20.401], [1.134, 3.856, 17.211], [8.688, 8.67, 16.747], [6.961, 0.506, 22.406], [10.458, 4.497, 23.987], [1.706, 0.537, 24.359], [1.861, 0.882, 15.328], [7.125, 5.01, 15.824], [3.504, 1.721, 18.574], [10.596, 2.403, 15.32], [5.471, 8.866, 17.19], [7.122, 8.115, 17.361], [5.57, 8.997, 14.717], [6.656, 6.638, 18.313], [9.185, 6.079, 16.037], [7.304, 1.709, 16.358], [1.427, 4.563, 20.156], [10.927, 6.686, 18.476], [7.07, 9.03, 19.131], [3.347, 9.036, 15.323], [3.277, 10.429, 13.026], [5.558, 0.478, 15.619], [3.669, 0.294, 16.67], [9.936, 9.794, 17.33], [10.961, 1.715, 18.729], [6.78, 7.337, 15.718], [8.873, 7.534, 14.43], [7.343, 5.994, 13.501]]}, "run_times": ["melt and quench of 2 cells with the learned potential PET-MAD, 64 runs (165 atoms): 3,140 to 6,475 s each on 4 vCPUs (AMD EPYC, Intel Xeon).", "r²SCAN relaxation in VASP, 128 runs (165 atoms): 1,196 to 7,557 s each on 16 vCPUs (AMD EPYC, Intel Xeon).", "HSE06 single point in VASP, 4 runs (165 atoms): 1,632 to 2,377 s each on 16 vCPUs (AMD EPYC)."]}